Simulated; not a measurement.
{"formula": "ZrSi2", "space_group": "Cmcm", "property": "vacancy", "of": {"defect": "Si vacancy", "site": ["Si", "4c", 0, 0.4484, 0.25], "charge": 0}, "method": {"name": "r²SCAN supercell, relaxed in a fixed cell", "program": "dft", "known_error": "In 25 pure metals the vacancy's energy was 0.3 eV from the measured one on average and up to 1.1 eV off; no alloy or metallic compound was checked, and of magnetic compounds only two oxides, whose O vacancies were 0.3 and 0.9 eV too high."}, "notes": ["It is in a supercell of 54 atoms that repeats every 9.3 Å.", "In the compound the chemical potential of Si is at most its element's, and wherever it is lower, the vacancy costs less by as much.", "An element's sites are numbered in the order in which the structure lists them."], "values": {"formation_energy_with_its_atom_put_in_its_element_eV": 0.91, "the_same_with_no_atom_moved_eV": 1.39, "element_as": "Si (space group Fd-3m)", "change_of_net_moment_muB": 0.0}, "structure": {"cell": {"a": 3.684, "b": 14.891, "c": 3.666}, "sites": [["Zr", "4c", 0, 0.106, 0.25], ["Si", "4c", 0, 0.4484, 0.25], ["Si", "4c", 0, 0.7498, 0.25]], "relaxed_in": "r²SCAN", "starting_structure": "a measured one from the Crystallography Open Database"}, "ground_state": {"method": "r²SCAN", "program": "dft", "energy_above_hull_meV_per_atom": 0, "magnetic_order": "none"}, "notes_on_the_results": {"notes": ["Of the sites that DFT relaxed, the cheapest is Si1.", "Relaxing moves the nearest atoms: 2 Si by 0.32 Å inwards on average; 4 Zr by 0.03 Å outwards on average.", "A learned potential (PET-OMat) gave DFT its first guesses, and found no other low minimum by pushing the atoms around this vacancy. From the undistorted crystal, DFT reached the same energy. Also relaxed: Si2, 0.37 eV higher (its largest move is Si's 0.09 Å)."]}, "run_times": {"this_property": ["The learned potential PET-OMat, relaxations of a supercell with a vacancy (53 atoms, 2 defect positions): 20 s on 16 vCPUs (AMD EPYC).", "r²SCAN relaxation in a fixed cell, 4 runs (16 k-points): from 35 s (54 atoms, 3 steps) to 2.7 min (53 atoms, 5 steps) on 16 vCPUs (AMD EPYC), summing to 5.0 min.", "r²SCAN single point, 9 runs (53 atoms): from 11 s (16 k-points) to 2.3 min (192 k-points) on 16 vCPUs, summing to 8.5 min.", "r²SCAN single point, 2 runs (6 atoms): 3 s (144 k-points) and 14 s (1,728 k-points) on 4 vCPUs (AMD EPYC).", "Together these used 3.7 vCPU-hours.", "Its runs, timed or not, include those on the perfect crystal, but not any shared ones behind its element's energy."]}}